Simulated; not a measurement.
{"formula": "CoIn2Sn", "space_group": "Cmcm", "property": "magnetocrystalline anisotropy and orbital moments", "method": {"name": "r²SCAN with spin–orbit coupling, in the projected form, by second variation, summed by tetrahedra", "program": "dft", "known_error": "On 20 ferromagnetic metals in our tests, given their measured structures and orders, it had the measured easy direction for 16 and the anisotropy constant within a factor of two for 10, but another order can reverse its sign. r²SCAN has no unique form for spins that can tilt. On 60 random magnets with small cells, in the DFT code but with smearing, older PAW data and coarser k-meshes, the spin–orbit part in its multicollinear form, which we trust less, differed from the projected form's by a median of 21%, and had the other sign for 6. In the projected form, second variation came within 10% of self-consistent runs for 56 of the 58 of those that had both."}, "notes": ["The anisotropy is for 0 K, and includes the dipolar energy. We haven't tested the orbital moments against measurements.", "The remaining notes are on the crystal's structure and ground state.", "r²SCAN puts the magnetic metals Cr, Fe and Co too low in energy beside many of their compounds, so one that has been made can seem unstable, most of all where that element is among its competing phases. r²SCAN puts grey tin, the reference for Sn, about 0.1 eV per atom too far below white tin, the metal (against the real difference in Mehl et al., arXiv:2010.07168). So a metal's formation energy can be about 0.1 eV too high for each Sn atom, as our fit to measured intermetallics also finds, with a wide scatter. That changes its energy above the hull only where elemental Sn is a competing phase.", "r²SCAN can give a metal moments that are too large, or that the real one lacks, and can choose the wrong order."], "caution": "Some of these results are doubtful; see the notes after them.", "values": {"anisotropy_constant_MJ_per_m3": 0.048, "anisotropy_energy_meV_per_magnetic_atom": 0.026, "easy_axis": "b", "hard_axis": "c", "direction_is_clear_of_the_k_point_error": true, "spin_magnetisation_T": 0.08, "orbital_moments_μB": {"spins along b": {"Co": 0.034, "Sn": 0.003}, "spins along a": {"Co": 0.045, "Sn": -0.001}}}, "structure": {"cell": {"a": 3.137, "b": 8.956, "c": 12.473}, "sites": [["Co", "4c", 0, 0.1632, 0.25], ["In", "8f", 0, 0.3784, 0.5781], ["Sn", "4c", 0, 0.8849, 0.25]], "relaxed_in": "r²SCAN", "starting_structure": "a calculated one from the Alexandria database"}, "ground_state": {"method": "r²SCAN", "program": "dft", "energy_above_hull_meV_per_atom": 93, "magnetic_order": "ferromagnetic", "kind_of_order_is_decided_in_this_method": false}, "notes_on_the_results": {"notes": ["Spin–orbit coupling is added to the collinear state by second variation. In r²SCAN the spin moments within atomic spheres are Co 0.73 μB.", "The easiest direction is b. Spins along a cost 0.0263 meV per magnetic atom more, and along c, the hardest, 0.0865. The barrier between the first two is K = 0.048 MJ/m³, to within about 0.013 from the k-points and how they are summed.", "In meV per magnetic atom, the energy along a less that along b is made of +0.0154 from spin–orbit coupling in second variation with smearing, +0.0127 from removing the smearing and −0.0019 from the dipolar fields between the atoms (without a sample's shape). Half the change in each element's spin–orbit energy is Co −0.0475, In +0.0039, Sn +0.0528. That splits what two elements cause together equally between them, and would add up to the first part if second order were exact. The shares leave out what removing the smearing adds, so they are at best a rough guide to which element causes the anisotropy.", "Orbital moments are means over a site's atoms, projected on orthogonalised (Löwdin) atomic orbitals, in second variation, and positive where parallel to the atom's spin.", "The anisotropy field 2|K|/M would be 1.58 T and the hardness 3.22, but no field, magnetic hardness or energy product is given as a value where μ₀M is under 0.2 T.", "The elements' parts nearly cancel, so second variation may be far off a self-consistent result.", "The dipolar part is summed over the spin density of the run without spin–orbit coupling. It leaves out each atom's field on itself, taking an atom to be all the points that lie nearest to it. With touching spheres as the atoms, it would be −0.0018 meV per magnetic atom, in place of −0.0019.", "In its projected form, r²SCAN sees the spin density only along the direction that is being tested, so a tilt of the spins away from that direction has no exchange field.", "The finest k-mesh has 2,592 points. The directions' energies are summed on it by tetrahedra, which have no smearing but converge more slowly with the k-mesh. The density, the spin and orbital moments and the elements' shares have a Gaussian smearing of 0.1 eV. The PAW data and the cutoff, of 561 eV, are the defaults of the DFT code.", "The remaining notes are on the crystal's structure and ground state.", "The magnetic order is undecided, since the lowest states are too close to rank with confidence."]}, "run_times": {"this_property": ["r²SCAN single point (8 atoms, 324 k-points, spin-polarised): 63 s on 4 vCPUs (Intel Xeon).", "NumPy and SciPy, dipolar sum over the spin density: 6 s on 4 vCPUs (Intel Xeon).", "r²SCAN single point with force-theorem magnetic anisotropy, continued from the converged state (8 atoms, 324 k-points, 2,592-point k-mesh for the non-self-consistent bands, spin-polarised): 20 min on 4 vCPUs (Intel Xeon).", "Together these used 87 vCPU-minutes."]}}